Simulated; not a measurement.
{"formula": "BiTeI", "space_group": "P3m1", "property": "refractive index and optical absorption", "method": {"name": "r²SCAN+rVV10 by independent particles, moved to HSE06's gap, without excitons, local fields, phonons or spin–orbit coupling", "program": "dft", "known_error": "In our test on PbTe, whose gap spin–orbit coupling nearly closes, this method falsely made it a solar cell of 28% efficiency."}, "notes": ["Local fields would lower the index and the absorption most for light polarised perpendicular to its layers. In our tests on four layered semiconductors, that index less the one within the layers was 0.2 to 0.6 too high, so a large birefringence may be half the real one, and a small one many times too small or of the wrong sign. If p, d or f levels of Bi, Te and I form a band edge, spin–orbit coupling mixes them, which can brighten a weak or forbidden transition, though not one that parity forbids.", "The onsets share the error of HSE06's gap. In our tests on 56 compounds of Tl, Pb or Bi, HSE06 without spin–orbit coupling missed the measured gap by 0.5 eV on average, and was usually too wide.", "The remaining notes are on the crystal's structure and ground state.", "The ground state's two gaps alone don't show whether spin–orbit coupling has inverted the bands.", "Without spin–orbit coupling, the gap in r²SCAN+rVV10 of a compound of Pb, Bi or Po can be far wider than the real one, as it is in PbTe and Bi₂Te₃.", "With spin–orbit coupling a gap in r²SCAN+rVV10 is usually too narrow, unless the bands are inverted, so it needn't be nearer the real one than the gap without."], "caution": "Some of these results are doubtful; see the notes after them.", "values": {"refractive_index_at_long_wavelengths": 3.36, "electronic_permittivity": 11.3, "refractive_index_at_589_nm": 4.39, "refractive_index_at_589_nm_by_polarisation": {"across c": 4.61, "along c": 3.91}, "birefringence_at_long_wavelengths": 0.22, "birefringence_at_589_nm": 0.698, "abbe_number": null, "onset_of_direct_absorption_at_1_per_μm_eV": 1.77, "onset_above_band_gap_eV": 0.08, "onset_of_direct_absorption_at_10_per_μm_eV": 2.21, "direct_absorption_at_589_nm_per_μm": 8.0, "efficiency_of_an_ideal_solar_cell_0.5_μm_thick_by_direct_absorption_percent": 26.1}, "measured": ["Measured: electronic permittivity 19 (in the basal plane)."], "structure": {"cell": {"a": 4.357, "c": 7.012}, "sites": [["Bi", "1a", 0, 0, 0], ["Te", "1b", "1/3", "2/3", 0.2426], ["I", "1c", "2/3", "1/3", 0.7005]], "relaxed_in": "r²SCAN+rVV10", "starting_structure": "a calculated one from the Materials Project"}, "ground_state": {"method": "r²SCAN+rVV10", "program": "dft", "energy_above_hull_meV_per_atom": 0, "magnetic_order": "none"}, "notes_on_the_results": {"notes": ["Spin–orbit coupling takes much of HSE06's gap, so this spectrum, which lacks it, may be far from the real one.", "Every transition is moved up by 0.23 eV, which makes the least direct gap 1.73 eV, as in HSE06. The band gap in HSE06 is 1.70 eV, and without phonons nothing is absorbed between the two.", "The transition across r²SCAN+rVV10's least direct gap, at A, is weak: its Kane energy 2|p|²/m is 0.82 eV, as a mean over polarisations (0.00 across c and 2.5 along c). The first transition at that point whose mean Kane energy is 1 eV or more lies 0.53 eV higher.", "The polarisations' onsets lie close together: their spread, from where one reaches 1 per μm to where all do, is 0.04 eV.", "Up to 9 eV, the mean ε₂, smoothed, has peaks of 24 at 3.6 eV and 5.4 at 8.1 eV.", "Light of 589 nm lies above the direct gap, so the index there is the real part of a complex one, which we haven't tested and which can change fast with the wavelength. The mean index rises by 0.6369 from 656 to 486 nm, for an Abbe number of 5.3, which doesn't count, since the crystal absorbs at or near those wavelengths.", "Sunlight (AM1.5G) offers 22.5 mA/cm² above the band gap of 1.70 eV, of which a film 500 nm thick on a mirror, with no reflection at its front, absorbs 20.2. With only the radiative loss of a perfect absorber with that gap, a film's efficiency would be 26.1%.", "Spin–orbit coupling, which is left out, narrows the least direct gap by 1.27 eV, and may move the onsets by as much. The absorption at 589 nm could then be much stronger. A solar cell's efficiency could be far from this one.", "Spin–orbit coupling may invert these bands, which would make this spectrum's edge false."]}, "run_times": {"this_property": ["HSE06 single point with band energies (3 atoms, 144 k-points, bands at 1 k-point): 19 s on 16 vCPUs (Intel Xeon).", "r²SCAN+rVV10 single point with independent-particle optics, 2 runs (3 atoms, 196 k-points): 26 s (1 k-point for the optics, 8 empty bands) and 89 s (21 empty bands) on 4 vCPUs.", "Together these used 13 vCPU-minutes."]}}